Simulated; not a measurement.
{"subject": "A step of wet etching: the Si–Si bond of Si(SiH₃)(OH)₂–SiH₃, attacked in water by F⁻, with 6 further water molecules", "context": "The cluster is a free molecule that stands for one site of silicon, with no lattice to hold it. The etchant is met in ammonium fluoride and buffered HF. Clusters and etchants are crossed systematically, so this needn't be a workable etch, and one step's rate isn't a film's etch rate.", "cluster_smiles": "O[Si:1](O)([SiH3])[SiH3:2]", "etchant_smiles": "[F-:3]", "numbered_atoms": "1 is the centre, 2 leaves it, and 3 or an atom like it attacks. Protons on N, O, S and halogens are free to move, so the names are of the starting forms.", "total_charge": -1, "method": {"search": "A learned potential (OrbMol-v2), with a correction for the solvent that we fitted to DFT, searched at random for the complexes, intermediates and saddles, with protons passing directly or by way of the other molecules. It kept only paths on which the named etchant breaks the named bond, though a water may bind the centre too, and which leave the cluster's other bonds whole. So an attack by another of the molecules, on another bond or on a capping group may be faster. Most of that search ran on a quicker network that we taught to copy the potential, which then refined the lowest. All structures are closed shells, so no path by way of radicals, or of the solid's own electrons and holes, was searched.", "structures_and_vibrations": "B3LYP-D4 in PySCF, in a C-PCM continuum of water with SMD's radii (but at least 2 Å for metals), then converged the lowest candidates, followed each saddle downhill to both its ends by relaxations in short steps, and gave the vibrations, by differences of its forces. Its basis is def2-SVP on H to F, and def2-TZVP on heavier atoms without the main groups' f functions, with diffuse functions on N, chalcogens and halogens. Every structure, vibration and energy here is from DFT or beyond. ", "energies": "Final energies are single points by PySCF, in the def2-TZVPD basis with density fitting, in SMD's continuum of water at 25 °C, with SMD18's radii for Br and I and at least 2 Å for each metal. Elements past Kr have def2's scalar-relativistic core potentials, and there is no other relativity, no spin–orbit coupling and no counterpoise correction. The second continuum is C-PCM, with 1.2 times the van der Waals radii (1.32 Å for H, and at least 2.4 Å for metals) and no surface tensions. The values in a vacuum are on the same structures. There most ions with two or more negative charges don't bind their last electrons, which only the basis holds in. CCSD(T) is a composite estimate of its basis limit in a vacuum, with ωB97M-V's solvation energy added: Hartree–Fock in quadruple zeta, MP2's correlation extrapolated from triple and quadruple zeta (both by PySCF), and Psi4's DLPNO-CCSD(T) less its local MP2 in triple zeta, with its normal cut-offs, but for a tight one on pairs and looser ones on triples. The bases are jun-cc-pV(n+d)Z for H, B to F and Al to Cl, cc-pwCVnZ for the d block, and aug-cc-pwCVnZ less its highest diffuse shell for the heavier p block, with core potentials from Cu on. The d block's outer cores and the heavier p block's d shells are correlated, and other cores are frozen. On 14 small reactions of ours, the local approximation was 0.014 eV (0.6% of their mean size) from canonical CCSD(T) on average, and at most 0.04 eV (3%), and bound every complex a little too weakly.", "charges_and_bond_orders": "Charges, Wiberg's bond orders (both in intrinsic atomic orbitals) and frontier levels are ωB97M-V's in SMD. Atoms are numbered by their lines in that point's own structure, and angles are in degrees.", "free_energies": "A free energy adds to each method's energy the zero-point and thermal terms of a rigid rotor and harmonic oscillator, with Grimme's free-rotor entropy for soft modes, at 1 mol/L. Each state is the lowest arrangement that was found for it, with no symmetry number or entropy of conformers, so values are for one bond. Changes of conformer and of hydrogen bonds, the moves of protons away from an intermediate's centre or within the reactants' and products' complexes, and a metal's uptake of water are all taken to be fast.", "barriers_and_rates": "The barrier is the largest rise in free energy along the path, from the separate reactants, their complex, or any intermediate that is reached before that rise's top. B3LYP-D4, with estimated thermal terms, judges which minima off the path are so reached. But where such a minimum seemed deep enough to raise the barrier, and its way in lay within about 30 kJ/mol of that top, ωB97M-V at 25 °C settles it for all methods. Every method's barrier is along the path that is lowest by ωB97M-V, which needn't be its own lowest. Rates are Eyring's, with no tunnelling or recrossing. The continuum is that of pure water at 25 °C at every temperature, which is a rough stand-in for a hot or concentrated bath, and its own entropy is counted in the energy. Bringing molecules together costs a gas's entropy here, so a barrier from the separate reactants probably grows too fast with temperature, by roughly 15 kJ/mol in 100 K, and these rates give no reliable activation energy."}, "known_errors": "These calculations missed their check against measurements, in every method. On 31 measured rates of molecules in water, ωB97M-V's barriers are 13 kJ/mol (17%) off on average, which is over a hundredfold in rate. It orders 49 of 53 clearly different pairs of molecules' rates rightly, but its differences are about as far off as the measured ones are large. Against 19 etch rates of Si, Ge and their compounds, each taken as one site's barrier, it's 27 kJ/mol (30%) off, and orders only 16 of 21 clear pairs rightly, so it doesn't predict selectivities. Its 22 activation energies are 30 kJ/mol (51%) too low on average. No molecule tested an oxidation, fluoride's attack on Si, or any bond of Si or Ge but Si–O, and nothing tested HfO₂, ZrO₂, a low-k film or any III–V compound but AlN. For Si–Si and Si–H bonds, ωB97M-V's barriers are 4 kJ/mol (5%) off on average against five etch rates of silicon, in baths with no oxidant. In our own tests, three new searches in place of the one, with an earlier and less thorough way of following them up, moved 102 barriers by 4 kJ/mol (6%) on average, 13 of them by over 10, and by at most 26. Converging and vibrating the structures again in a triple-zeta basis on every atom moved 21 smaller cases' barriers by 1.2 kJ/mol (1.4%) on average, and by at most 4. The forces leave out the grid's response. Adding it, on a finer grid, moved 34 structures' free energies by 0.3 kJ/mol on average (0.4% of a typical barrier), and by at most 3.", "separate_reactants": {"about": "The zero of every level is the cluster alone at 1 mol/L, and the etchant together with its waters at 1 mol/L, each in the continuum. The etchant's waters are arranged as in a further search, for forms with fewer hydrogen bonds, whose softer vibrations lower the free energy. ", "cluster": {"centre": "Si2", "centre's_charge": 1.08, "centre's_neighbours": [{"atoms": "Si2–Si5", "group": "SiH₃, which leaves", "length_ang": 2.353, "bond_order": 0.93, "charge": 0.33}, {"atoms": "Si2–O1", "group": "OH", "length_ang": 1.664, "bond_order": 0.75, "charge": -0.91, "hydrogen_bonds_accepted": 0, "angle_from_the_leaving_atom": 111}, {"atoms": "Si2–O3", "group": "OH", "length_ang": 1.664, "bond_order": 0.75, "charge": -0.91, "hydrogen_bonds_accepted": 0, "angle_from_the_leaving_atom": 104}, {"atoms": "Si2–Si4", "group": "SiH₃", "length_ang": 2.353, "bond_order": 0.93, "charge": 0.33, "angle_from_the_leaving_atom": 115}], "highest_filled_eV": -9.265, "lowest_empty_eV": 0.773}, "etchant_with_its_waters": {"molecules": "F⁻ + 6 H₂O", "highest_filled_eV": -11.14, "imaginary_modes_counted_as_real_per_cm": ["4i"]}}, "mechanism": "associative: the centre takes a new group, and the bond breaks afterwards", "lowest_path_found": [{"point": "the reactants' complex", "molecules": "Si₃H₈O₂ + F⁻ + 6 H₂O", "free_energy_at_25_C_kJ_per_mol": {"ωB97M-V": 20.8, "PBE0-D3(BJ)": 11.6, "r²SCAN-D4": 8.9, "LC-ωPBE-D3(BJ)": 24.9, "ωB97M-V in C-PCM": 12.4}, "energy_without_thermal_terms_by_ωB97M-V_kJ_per_mol": -67.2, "centre": "Si2", "centre's_charge": 1.05, "centre's_neighbours": [{"atoms": "Si2–Si5", "group": "SiH₃, which leaves", "length_ang": 2.355, "bond_order": 0.93, "charge": 0.33}, {"atoms": "Si2–O1", "group": "OH", "length_ang": 1.657, "bond_order": 0.77, "charge": -0.91, "hydrogen_bonds_accepted": 1, "angle_from_the_leaving_atom": 111}, {"atoms": "Si2–O3", "group": "OH", "length_ang": 1.663, "bond_order": 0.75, "charge": -0.9, "hydrogen_bonds_accepted": 1, "angle_from_the_leaving_atom": 104}, {"atoms": "Si2–Si4", "group": "SiH₃", "length_ang": 2.355, "bond_order": 0.93, "charge": 0.33, "angle_from_the_leaving_atom": 114}]}, {"point": "saddle 1", "what": "Between the two ends of its descents, Si2–F6 forms.", "unstable_mode_per_cm": "130i", "that_mode_mostly_changes": ["Si2–F6"], "free_energy_at_25_C_kJ_per_mol": {"ωB97M-V": 49.3, "PBE0-D3(BJ)": 52.4, "r²SCAN-D4": 44.5, "LC-ωPBE-D3(BJ)": 61.8, "ωB97M-V in C-PCM": 39.0}, "energy_without_thermal_terms_by_ωB97M-V_kJ_per_mol": -42.3, "centre": "Si2", "centre's_charge": 1.12, "centre's_neighbours": [{"atoms": "Si2–Si5", "group": "SiH₃, which leaves", "length_ang": 2.38, "bond_order": 0.87, "charge": 0.26}, {"atoms": "Si2–O1", "group": "OH", "length_ang": 1.673, "bond_order": 0.72, "charge": -0.88, "hydrogen_bonds_accepted": 1, "angle_from_the_leaving_atom": 96}, {"atoms": "Si2–O3", "group": "OH", "length_ang": 1.688, "bond_order": 0.7, "charge": -0.88, "hydrogen_bonds_accepted": 1, "angle_from_the_leaving_atom": 95}, {"atoms": "Si2–Si4", "group": "SiH₃", "length_ang": 2.346, "bond_order": 0.91, "charge": 0.33, "angle_from_the_leaving_atom": 105}, {"atoms": "Si2–F6", "group": "F", "length_ang": 2.162, "bond_order": 0.21, "charge": -0.66, "hydrogen_bonds_accepted": 2, "angle_from_the_leaving_atom": 176}]}, {"point": "intermediate 1", "what": "an adduct", "molecules": "Si₃H₈O₂F⁻ + 6 H₂O", "free_energy_at_25_C_kJ_per_mol": {"ωB97M-V": 34.3, "PBE0-D3(BJ)": 34.8, "r²SCAN-D4": 28.5, "LC-ωPBE-D3(BJ)": 49.0, "ωB97M-V in C-PCM": 19.0}, "energy_without_thermal_terms_by_ωB97M-V_kJ_per_mol": -58.0, "centre": "Si2", "centre's_charge": 1.22, "centre's_neighbours": [{"atoms": "Si2–Si5", "group": "SiH₃, which leaves", "length_ang": 2.428, "bond_order": 0.8, "charge": 0.18}, {"atoms": "Si2–O1", "group": "OH", "length_ang": 1.69, "bond_order": 0.69, "charge": -0.89, "hydrogen_bonds_accepted": 1, "angle_from_the_leaving_atom": 92}, {"atoms": "Si2–O3", "group": "OH", "length_ang": 1.708, "bond_order": 0.66, "charge": -0.88, "hydrogen_bonds_accepted": 1, "angle_from_the_leaving_atom": 91}, {"atoms": "Si2–Si4", "group": "SiH₃", "length_ang": 2.375, "bond_order": 0.87, "charge": 0.28, "angle_from_the_leaving_atom": 96}, {"atoms": "Si2–F6", "group": "F", "length_ang": 1.824, "bond_order": 0.38, "charge": -0.64, "hydrogen_bonds_accepted": 1, "angle_from_the_leaving_atom": 178}]}, {"point": "saddle 2", "what": "Between the two ends of its descents, Si2–Si5 breaks.", "unstable_mode_per_cm": "47i", "that_mode_mostly_changes": ["Si2–Si5"], "free_energy_at_25_C_kJ_per_mol": {"ωB97M-V": 53.4, "PBE0-D3(BJ)": 52.8, "r²SCAN-D4": 50.6, "LC-ωPBE-D3(BJ)": 76.5, "ωB97M-V in C-PCM": 35.8}, "energy_without_thermal_terms_by_ωB97M-V_kJ_per_mol": -30.7, "centre": "Si2", "centre's_charge": 1.48, "centre's_neighbours": [{"atoms": "Si2–Si5", "group": "SiH₃, which leaves", "length_ang": 3.19, "bond_order": 0.24, "charge": -0.23}, {"atoms": "Si2–O1", "group": "OH", "length_ang": 1.671, "bond_order": 0.7, "charge": -0.88, "hydrogen_bonds_accepted": 1, "angle_from_the_leaving_atom": 82}, {"atoms": "Si2–O3", "group": "OH", "length_ang": 1.644, "bond_order": 0.76, "charge": -0.9, "hydrogen_bonds_accepted": 1, "angle_from_the_leaving_atom": 84}, {"atoms": "Si2–Si4", "group": "SiH₃", "length_ang": 2.324, "bond_order": 0.93, "charge": 0.31, "angle_from_the_leaving_atom": 75}, {"atoms": "Si2–F6", "group": "F", "length_ang": 1.655, "bond_order": 0.55, "charge": -0.62, "hydrogen_bonds_accepted": 0, "angle_from_the_leaving_atom": 177}]}, {"point": "intermediate 2", "what": "an intermediate with the bond broken and a new group on the centre", "molecules": "Si₂H₅O₂F + SiH₃⁻ + 6 H₂O", "free_energy_at_25_C_kJ_per_mol": {"ωB97M-V": 35.7, "PBE0-D3(BJ)": 34.0, "r²SCAN-D4": 27.4, "LC-ωPBE-D3(BJ)": 60.2, "ωB97M-V in C-PCM": 18.3}, "energy_without_thermal_terms_by_ωB97M-V_kJ_per_mol": -41.3, "centre": "Si2", "centre's_charge": 1.56, "centre's_neighbours": [{"atoms": "Si2–Si5", "group": "SiH₃, which leaves", "length_ang": 4.187, "bond_order": 0, "charge": -0.26}, {"atoms": "Si2–O1", "group": "OH", "length_ang": 1.633, "bond_order": 0.76, "charge": -0.9, "hydrogen_bonds_accepted": 1, "angle_from_the_leaving_atom": 45}, {"atoms": "Si2–O3", "group": "OH", "length_ang": 1.621, "bond_order": 0.84, "charge": -0.93, "hydrogen_bonds_accepted": 0, "angle_from_the_leaving_atom": 154}, {"atoms": "Si2–Si4", "group": "SiH₃", "length_ang": 2.337, "bond_order": 0.92, "charge": 0.32, "angle_from_the_leaving_atom": 84}, {"atoms": "Si2–F6", "group": "F", "length_ang": 1.644, "bond_order": 0.57, "charge": -0.58, "hydrogen_bonds_accepted": 1, "angle_from_the_leaving_atom": 86}], "imaginary_modes_counted_as_real_per_cm": ["33i"]}, {"point": "saddle 3", "what": "Between the two ends of its descents, H13 moves from O1 to Si5.", "unstable_mode_per_cm": "737i", "that_mode_mostly_changes": ["Si5–H13", "O1–H13"], "free_energy_at_25_C_kJ_per_mol": {"ωB97M-V": 36.6, "PBE0-D3(BJ)": 30.2, "r²SCAN-D4": 22.3, "LC-ωPBE-D3(BJ)": 56.7, "ωB97M-V in C-PCM": 20.7}, "energy_without_thermal_terms_by_ωB97M-V_kJ_per_mol": -33.6, "centre": "Si2", "centre's_charge": 1.55, "centre's_neighbours": [{"atoms": "Si2–Si5", "group": "SiH₃, which leaves", "length_ang": 4.172, "bond_order": 0, "charge": -0.08}, {"atoms": "Si2–O1", "group": "OH", "length_ang": 1.617, "bond_order": 0.84, "charge": -0.95, "hydrogen_bonds_accepted": 1, "angle_from_the_leaving_atom": 39}, {"atoms": "Si2–O3", "group": "OH", "length_ang": 1.639, "bond_order": 0.77, "charge": -0.92, "hydrogen_bonds_accepted": 1, "angle_from_the_leaving_atom": 91}, {"atoms": "Si2–Si4", "group": "SiH₃", "length_ang": 2.339, "bond_order": 0.92, "charge": 0.31, "angle_from_the_leaving_atom": 150}, {"atoms": "Si2–F6", "group": "F", "length_ang": 1.638, "bond_order": 0.59, "charge": -0.6, "hydrogen_bonds_accepted": 0, "angle_from_the_leaving_atom": 86}], "other_changing_bonds": [{"atoms": "O1–H13", "length_ang": 1.153, "bond_order": 0.47}, {"atoms": "Si5–H13", "length_ang": 1.931, "bond_order": 0.44}]}, {"point": "the products' complex", "molecules": "Si₂H₄O₂F⁻ + SiH₄ + 6 H₂O", "free_energy_at_25_C_kJ_per_mol": {"ωB97M-V": -81.5, "PBE0-D3(BJ)": -66.9, "r²SCAN-D4": -82.9, "LC-ωPBE-D3(BJ)": -64.8, "ωB97M-V in C-PCM": -93.3}, "energy_without_thermal_terms_by_ωB97M-V_kJ_per_mol": -150.8, "centre": "Si2", "centre's_charge": 1.55, "centre's_neighbours": [{"atoms": "Si2–Si5", "group": "SiH₄, which leaves", "length_ang": 4.152, "bond_order": 0, "charge": 0.56}, {"atoms": "Si2–O1", "group": "O", "length_ang": 1.588, "bond_order": 0.95, "charge": -1.04, "hydrogen_bonds_accepted": 3}, {"atoms": "Si2–O3", "group": "OH", "length_ang": 1.646, "bond_order": 0.76, "charge": -0.94, "hydrogen_bonds_accepted": 0}, {"atoms": "Si2–Si4", "group": "SiH₃", "length_ang": 2.346, "bond_order": 0.89, "charge": 0.27}, {"atoms": "Si2–F6", "group": "F", "length_ang": 1.652, "bond_order": 0.56, "charge": -0.61, "hydrogen_bonds_accepted": 0}]}], "barrier": {"at_25_C_kJ_per_mol": {"ωB97M-V": 53.4, "PBE0-D3(BJ)": 52.8, "r²SCAN-D4": 50.6, "LC-ωPBE-D3(BJ)": 76.5, "ωB97M-V in C-PCM": 39.0}, "range_over_the_methods_kJ_per_mol": 37.5, "that_range_as_percent_of_ωB97M-V's_barrier": 70, "by_ωB97M-V_it_runs": "from the separate reactants to saddle 2", "its_parts_by_ωB97M-V_kJ_per_mol": {"energy_in_a_vacuum": -117.0, "the_continuum": 86.3, "zero_point_energy": 14.8, "thermal_enthalpy": -8.7, "minus_T_times_entropy": 78.1}, "the_same_rise_by_the_structures'_B3LYP-D4_kJ_per_mol": 67.1}, "rates": [{"celsius": 25, "barrier_by_ωB97M-V_kJ_per_mol": 53.4, "log10_of_the_rate_per_second_with_1_mol_per_L_of_etchant": {"ωB97M-V": 3.4, "PBE0-D3(BJ)": 3.5, "r²SCAN-D4": 3.9, "LC-ωPBE-D3(BJ)": -0.6, "ωB97M-V in C-PCM": 6.0}, "log10_of_the_dilute_rate_constant_from_the_separate_reactants_by_ωB97M-V_L_per_mol_s": 3.4}, {"celsius": 80, "barrier_by_ωB97M-V_kJ_per_mol": 67.1, "log10_of_the_rate_per_second_with_1_mol_per_L_of_etchant": {"ωB97M-V": 2.9, "PBE0-D3(BJ)": 3.0, "r²SCAN-D4": 3.4, "LC-ωPBE-D3(BJ)": -0.5, "ωB97M-V in C-PCM": 5.0}}], "net_reaction": {"about": "That bond's reaction with the neutral reagent, between separate molecules in the continuum with no explicit water, each at 1 mol/L but for water, which is pure. Against eight measured equilibria, ωB97M-V's net reactions are 28 kJ/mol (109%) too favourable for the four in which HF replaces a borate's OH, and 6 (47%) off on average for the rest. Against the NBS tables (Wagman et al., J. Phys. Chem. Ref. Data 11, Suppl. 2, 1982), ωB97M-V in SMD hydrates a lone HF 14 kJ/mol (43%) too weakly, and a water 4 kJ/mol (16%) too strongly, which by itself makes the side with HF too high.", "smiles": "F + O[Si](O)([SiH3])[SiH3] >> O[Si](O)(F)[SiH3] + [SiH4]", "free_energy_at_25_C_kJ_per_mol": {"ωB97M-V": -163.4, "PBE0-D3(BJ)": -140.1, "r²SCAN-D4": -158.7, "LC-ωPBE-D3(BJ)": -147.7, "CCSD(T)": -158.3, "ωB97M-V in C-PCM": -165.0}, "energy_without_thermal_terms_by_ωB97M-V_kJ_per_mol": -156.4}, "starts_in_the_search": 9404, "series": ["Si–SiH₃, with OH or SiH₃ on the centre, in which what changes is the number of SiH₃ groups on the centre", "Si(SiH₃)–SiH₃, with H or OH on the centre, in which what changes is the number of OH groups on the centre", "Si(SiH₃)–SiH₃, with OH or F on the centre, in which what changes is the number of F groups on the centre", "M(OH)₂ with two M′H₃ groups, one of which leaves, in which what changes is the elements M and M′", "Si(SiH₃)(OH)₂–SiH₃ with each etchant"], "structures_ang": {"the separate cluster": ["O -1.272 -1.494 0.429", "Si -0.250 -0.180 0.429", "O -0.117 0.490 1.946", "Si -1.259 1.321 -1.077", "Si 1.951 -0.820 -0.104", "H -1.014 -2.288 0.924", "H -0.899 0.903 2.347", "H -2.605 1.724 -0.587", "H -0.422 2.542 -1.217", "H -1.409 0.693 -2.417", "H 2.867 0.349 -0.034", "H 1.998 -1.378 -1.482", "H 2.433 -1.861 0.844"], "the reactants' complex": ["O -0.836 0.604 -0.943", "Si 0.315 1.605 -0.297", "O 1.427 0.736 0.583", "Si 1.337 2.637 -2.151", "Si -0.622 3.108 1.255", "F -2.016 -0.995 0.659", "O -3.854 0.503 1.804", "O -1.109 -3.097 -0.722", "O 1.120 -3.171 0.951", "O 0.025 -1.023 2.380", "O 2.428 -1.434 -0.658", "O 0.319 -1.429 -2.536", "H -1.342 -0.003 -0.315", "H 1.894 -0.011 0.118", "H 2.349 3.629 -1.698", "H 2.023 1.625 -3.000", "H 0.333 3.348 -2.988", "H -1.315 2.373 2.349", "H -1.614 3.992 0.587", "H 0.432 3.966 1.862", "H -3.356 1.166 2.304", "H -3.159 -0.063 1.381", "H -1.522 -2.363 -0.203", "H -0.650 -2.627 -1.453", "H 0.800 -2.486 1.585", "H 0.342 -3.288 0.354", "H -0.789 -1.042 1.817", "H 0.588 -0.361 1.930", "H 3.378 -1.608 -0.742", "H 2.062 -2.144 -0.062", "H -0.145 -0.670 -2.121", "H 1.158 -1.476 -2.030"], "saddle 1": ["O -0.087 -1.010 0.057", "Si 1.460 -0.426 -0.191", "O 1.690 0.856 -1.264", "Si 2.950 -0.602 1.612", "Si 2.118 -2.123 -1.724", "F 0.839 1.215 1.072", "O -0.641 1.461 -2.770", "O -1.155 2.537 -0.161", "O -3.306 0.832 0.112", "O -0.291 1.240 3.474", "O -2.038 -0.782 -1.836", "O -1.958 -0.511 2.055", "H -0.616 -0.721 0.838", "H 0.237 1.206 -2.416", "H 3.767 0.633 1.770", "H 2.230 -0.842 2.893", "H 3.912 -1.732 1.445", "H 3.520 -1.954 -2.215", "H 1.263 -2.200 -2.950", "H 2.069 -3.485 -1.108", "H -1.195 0.669 -2.599", "H 1.628 1.714 -0.811", "H -0.995 2.297 -1.099", "H -0.433 2.072 0.329", "H -2.596 1.519 0.051", "H -3.080 0.219 -0.619", "H 0.231 1.293 2.637", "H -1.001 0.621 3.211", "H -1.312 -1.002 -1.200", "H -2.238 -1.603 -2.310", "H -2.568 -0.053 1.418", "H -2.402 -1.337 2.298"], "intermediate 1": ["O 0.429 -0.931 0.793", "Si 1.658 0.119 0.299", "O 1.360 1.166 -1.018", "Si 3.604 0.384 1.634", "Si 2.607 -1.536 -1.203", "F 0.975 1.417 1.385", "O -0.882 0.305 -2.460", "O -1.529 2.443 1.403", "O -3.428 -0.974 0.251", "O -2.772 1.499 -0.919", "O -1.201 -2.076 -1.021", "O -1.750 -0.212 2.370", "H -0.242 -0.599 1.441", "H -0.051 0.615 -2.033", "H 3.332 0.194 3.091", "H 4.704 -0.566 1.289", "H 4.185 1.754 1.494", "H 3.880 -1.056 -1.837", "H 1.771 -2.001 -2.360", "H 3.009 -2.803 -0.504", "H -1.001 -0.606 -2.110", "H 1.073 2.053 -0.748", "H -1.947 2.189 0.550", "H -0.590 2.172 1.318", "H -3.355 -0.087 -0.168", "H -2.750 -1.503 -0.223", "H -3.359 2.055 -1.453", "H -2.098 1.126 -1.551", "H -0.538 -1.768 -0.348", "H -0.939 -2.974 -1.270", "H -2.396 -0.558 1.710", "H -1.759 0.756 2.201"], "saddle 2": ["O 1.554 0.845 0.968", "Si 1.702 -0.520 0.016", "O 0.274 -1.164 -0.485", "Si 3.505 -1.941 0.380", "Si 1.034 -1.991 2.767", "F 2.127 0.267 -1.377", "O -3.477 0.390 -1.997", "O -2.742 1.221 0.530", "O -0.179 2.586 -2.594", "O -0.360 2.642 0.151", "O -0.911 -0.077 -2.781", "O -1.847 -1.270 1.112", "H 1.400 0.602 1.898", "H -2.562 0.195 -2.335", "H 4.457 -1.990 -0.776", "H 4.277 -1.464 1.555", "H 3.046 -3.331 0.623", "H 0.580 -3.390 2.385", "H -0.252 -1.558 3.478", "H 1.843 -2.347 4.005", "H -3.825 1.070 -2.593", "H -0.487 -1.261 0.157", "H -1.929 1.762 0.408", "H -3.051 1.011 -0.384", "H 0.740 2.765 -2.844", "H -0.199 2.677 -1.610", "H -0.255 3.495 0.598", "H 0.362 2.064 0.499", "H -0.477 -0.490 -2.001", "H -0.592 0.857 -2.772", "H -1.566 -1.308 2.042", "H -2.191 -0.346 0.977"], "intermediate 2": ["O 0.952 0.200 0.305", "Si 1.615 -0.797 -0.806", "O 1.628 -0.072 -2.255", "Si 3.722 -1.621 -0.222", "Si 0.926 -0.968 3.321", "F 0.630 -2.109 -0.910", "O -2.657 0.467 -2.072", "O -2.548 1.986 0.293", "O -2.167 -0.367 1.712", "O 0.093 2.737 -0.191", "O -0.274 1.685 -2.753", "O -2.231 -1.790 -0.633", "H 0.834 -0.140 1.271", "H -3.413 0.364 -2.670", "H 3.616 -2.360 1.063", "H 4.239 -2.539 -1.269", "H 4.673 -0.492 -0.052", "H 0.914 -2.478 3.507", "H 0.216 -0.586 4.612", "H 2.355 -0.710 3.778", "H -2.531 -0.414 -1.628", "H 0.896 0.582 -2.492", "H -1.653 2.380 0.197", "H -2.699 1.537 -0.568", "H -1.239 -0.402 2.033", "H -2.262 0.521 1.287", "H 0.506 1.880 0.075", "H 0.663 3.437 0.160", "H -1.139 1.236 -2.598", "H -0.149 2.241 -1.953", "H -1.310 -2.059 -0.792", "H -2.206 -1.348 0.254"], "saddle 3": ["O -0.147 -1.506 0.914", "Si 1.033 -0.787 1.754", "O 1.851 0.357 0.914", "Si 0.225 0.140 3.744", "Si 0.401 -3.006 -1.722", "F 2.138 -1.932 2.140", "O -0.244 1.533 -2.547", "O 1.151 3.017 1.195", "O -1.227 2.607 -0.188", "O -2.194 -0.476 -2.504", "O 2.005 0.291 -1.701", "O -2.255 0.035 0.221", "H 0.068 -2.103 -0.048", "H 1.479 2.088 1.167", "H -0.332 -0.929 4.614", "H -0.858 1.109 3.432", "H 1.296 0.851 4.490", "H 0.733 -4.479 -1.826", "H 1.554 -2.431 -2.532", "H -0.685 -2.918 -2.783", "H 1.182 0.741 -2.040", "H -0.903 0.809 -2.656", "H 1.098 3.240 2.136", "H -1.599 1.741 0.089", "H -3.022 -0.164 0.778", "H -0.434 2.756 0.377", "H -0.560 2.005 -1.738", "H -1.763 -1.344 -2.593", "H 1.923 -0.633 -1.997", "H 1.917 0.303 -0.094", "H -2.308 -0.355 -1.532", "H -1.525 -0.559 0.538"], "the products' complex": ["O -0.093 0.031 1.183", "Si 0.956 1.213 1.350", "O 2.132 1.275 0.200", "Si 0.008 3.352 1.514", "Si 0.233 1.944 -2.673", "F 1.765 1.006 2.775", "O 2.633 -0.999 -1.199", "O -0.184 -3.920 0.807", "O -2.453 -1.144 -1.887", "O -0.336 -2.046 2.787", "O -2.689 0.419 0.515", "O 0.023 -1.680 -0.838", "H -0.027 -1.010 -0.091", "H 3.183 -1.618 -0.697", "H -0.800 3.676 0.309", "H -0.893 3.436 2.697", "H 1.044 4.412 1.663", "H -0.611 2.257 -3.856", "H 1.197 0.880 -3.040", "H 0.965 3.168 -2.267", "H 2.358 0.446 -0.300", "H -0.635 1.484 -1.568", "H -1.043 -4.365 0.755", "H -0.256 -3.312 1.588", "H -2.347 -0.608 -2.686", "H -1.530 -1.364 -1.600", "H -0.210 -1.221 2.226", "H 0.422 -2.061 3.390", "H -2.726 -0.059 -0.339", "H -1.742 0.319 0.793", "H 1.712 -1.364 -1.137", "H -0.057 -2.546 -0.376"]}, "run_times": ["search by a learned potential (OrbMol-v2) plus a model of solvation (32 atoms): 969 s on 32 vCPUs (AMD EPYC).", "convergence of saddles, with the descents to their ends, by B3LYP-D4 in C-PCM water, in PySCF, 4 runs (32 atoms): 780 to 979 s each on 16 vCPUs (AMD EPYC).", "relaxation of the lowest candidates by B3LYP-D4 in C-PCM water, in PySCF, 4 runs (32 atoms): 394 to 512 s each on 16 vCPUs (AMD EPYC).", "vibrations by B3LYP-D4 in C-PCM water, in PySCF, 7 runs (32 atoms): 814 to 1,032 s each on 32 vCPUs (AMD EPYC, Intel Xeon).", "def2-TZVPD single points in PySCF, in four functionals in SMD water, and in ωB97M-V also in C-PCM and a vacuum, 8 runs (32 atoms): 604 to 972 s each on 8 vCPUs (AMD EPYC, Intel Xeon).", "search by a learned potential (OrbMol-v2) plus a model of solvation, 2 runs (13 to 19 atoms): 25 to 645 s each on 16 vCPUs (AMD EPYC).", "relaxation of the lowest candidates by B3LYP-D4 in C-PCM water, in PySCF, 5 runs (2 to 19 atoms): 12 to 289 s each on 4 vCPUs (AMD EPYC).", "vibrations by B3LYP-D4 in C-PCM water, in PySCF, 4 runs (2 to 13 atoms): 7 to 368 s each on 4 vCPUs (AMD EPYC).", "vibrations by B3LYP-D4 in C-PCM water, in PySCF (19 atoms): 385 s on 16 vCPUs (AMD EPYC).", "search by a learned potential (OrbMol-v2) plus a model of solvation, 3 runs (2 to 10 atoms): 11 to 263 s each on 4 vCPUs (AMD EPYC).", "def2-TZVPD single points in PySCF, in four functionals in SMD water, and in ωB97M-V also in C-PCM and a vacuum, 5 runs (2 to 19 atoms): 11 to 246 s each on 4 vCPUs (AMD EPYC)."]}